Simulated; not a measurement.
{"series": "Loss of SiH3 from P(SiH3)Z2 as a radical, in the gas", "what_changes": "the ligand Z, which stays", "about": "These values are gathered from the members' own records, and the series may have further members that aren't given here. A pair of members is compared in the methods that have both. The methods disagree on it if two put it in opposite orders, each by more than any stated margin, and it's otherwise too close to tell if one is within that margin. Signs are counted likewise. A percentage is null where the mean size is within the margin. Agreement between methods doesn't show that they're right.", "quantities": [{"quantity": "the reaction's enthalpy at 298 K, in kJ/mol", "methods_and_checks": ["Single points, in Gaussian bases, on PBE0-D3(BJ) structures, with shared vibrational and spin–orbit terms. CCSD(T) is in a triple-zeta basis, with MP2's correction to quadruple zeta. A member may never have been made. The check that follows covers only the members that are marked as within it. On 36 measured main-group bond enthalpies (nearly all to H, halogens or alkyls, and none of them to Ga or In), ωB97M-V is off by a mean of 10 kJ/mol (3.1%), and passes the marks that were set beforehand."], "members": [{"member": "PH2(SiH3) (Z = H)", "note": "It's within the check.", "ωB97M-V": 303.1, "PBE0-D3(BJ)": 292.3, "r²SCAN-D4": 279.9, "ωB97M(2)": 301.0, "CCSD(T)": 293.1}, {"member": "PMe2(SiH3) (Z = Me)", "note": "It's within the check.", "ωB97M-V": 290.0, "PBE0-D3(BJ)": 277.7, "r²SCAN-D4": 264.3, "ωB97M(2)": 289.1, "CCSD(T)": 282.6}, {"member": "P(SiH3)3 (Z = SiH3, silyl)", "note": "It's within the check.", "ωB97M-V": 314.1, "PBE0-D3(BJ)": 303.6, "r²SCAN-D4": 289.5, "ωB97M(2)": 314.1, "CCSD(T)": 306.5}, {"member": "P(SiH3)Cl2 (Z = Cl)", "note": "It's within the check.", "ωB97M-V": 257.8, "PBE0-D3(BJ)": 244.7, "r²SCAN-D4": 231.4, "ωB97M(2)": 256.4, "CCSD(T)": 251.5}], "agreement": {"margin": 4.0, "all methods": {"on_each_member's_sign": {"agree": 4, "disagree": 0}, "on_each_pair's_order": {"agree": 6, "disagree": 0}}, "PBE0-D3(BJ) against ωB97M-V": {"on_each_member's_sign": {"agree": 4, "disagree": 0}, "on_each_pair's_order": {"agree": 6, "disagree": 0}, "mean_difference": -11.7, "mean_absolute_difference_as_percent_of_the_mean_size": 4.0, "mean_absolute_difference_in_changes_between_members_as_percent_of_their_mean_size": 5.1}, "r²SCAN-D4 against ωB97M-V": {"on_each_member's_sign": {"agree": 4, "disagree": 0}, "on_each_pair's_order": {"agree": 6, "disagree": 0}, "mean_difference": -25.0, "mean_absolute_difference_as_percent_of_the_mean_size": 8.6, "mean_absolute_difference_in_changes_between_members_as_percent_of_their_mean_size": 5.9}, "ωB97M(2) against ωB97M-V": {"on_each_member's_sign": {"agree": 4, "disagree": 0}, "on_each_pair's_order": {"agree": 6, "disagree": 0}, "mean_difference": -1.1, "mean_absolute_difference_as_percent_of_the_mean_size": 0.4, "mean_absolute_difference_in_changes_between_members_as_percent_of_their_mean_size": 3.7}, "CCSD(T) against ωB97M-V": {"on_each_member's_sign": {"agree": 4, "disagree": 0}, "on_each_pair's_order": {"agree": 6, "disagree": 0}, "mean_difference": -7.83, "mean_absolute_difference_as_percent_of_the_mean_size": 2.7, "mean_absolute_difference_in_changes_between_members_as_percent_of_their_mean_size": 6.2}}}, {"quantity": "the length of the bond that breaks, in Å", "methods_and_checks": ["Relaxed in PBE0-D3(BJ), in the DFT code. On 33 measured gas-phase bond lengths, PBE0-D3(BJ) is off by a mean of 0.009 Å (0.5%), and passes the marks that were set beforehand."], "members": [{"member": "PH2(SiH3) (Z = H)", "PBE0-D3(BJ)": 2.255}, {"member": "PMe2(SiH3) (Z = Me)", "PBE0-D3(BJ)": 2.246}, {"member": "P(SiH3)3 (Z = SiH3, silyl)", "PBE0-D3(BJ)": 2.247}, {"member": "P(SiH3)Cl2 (Z = Cl)", "PBE0-D3(BJ)": 2.28}]}]}